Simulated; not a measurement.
{"formula": "BiCu3O2(SeO3)2Cl", "space_group": "Pmmn", "property": "relaxed structure and ground state", "method": {"name": "r²SCAN", "program": "dft", "spin_orbit_shift_from": {"band gap": "r²SCAN+SOC", "formation energy": "r²SCAN+SOC"}, "in_general": "The crystal is relaxed with density functional theory in a plane-wave PAW code, using r²SCAN, a meta-GGA functional, with spin. DFT starts from a learned potential's guess (PET-MAD or PET-OMat) where that lies near the starting structure, and from the starting structure too where the guess goes far. A few collinear magnetic orders are tried wherever a moment survives, and the relaxation keeps the starting symmetry unless such an order lowers it. All this is at 0 K, for perfectly ordered crystals, without zero-point energy, spin–orbit coupling, a Hubbard U or long-range dispersion forces.", "caveats": ["r²SCAN binds monovalent Cu in oxides too weakly against divalent Cu and the metal, by about 0.1 eV for each Cu atom in our test against measurement. So it makes Cu₂O unstable against CuO and Cu, though the real one is stable."]}, "notes": ["r²SCAN binds monovalent Cu in oxides too weakly against divalent Cu and the metal, by about 0.1 eV for each Cu atom in our test against measurement. So it makes Cu₂O unstable against CuO and Cu, though the real one is stable."], "structure": {"origin_choice": 2, "cell": {"a": 6.323, "b": 9.664, "c": 7.272}, "sites": [["Bi", "2a", 0.25, 0.25, 0.2438], ["Cu", "2a", 0.25, 0.25, 0.794], ["Cu", "4c", 0, 0, 0], ["Se", "4e", 0.25, 0.5558, 0.6102], ["Cl", "2b", 0.25, 0.75, 0.1432], ["O", "4e", 0.25, 0.1138, 0.9906], ["O", "4e", 0.25, 0.118, 0.5901], ["O", "8g", 0.0395, 0.5823, 0.755]], "relaxed_in": "r²SCAN", "starting_structure": "a measured one from the Crystallography Open Database", "before_relaxation": {"space_group": "Pmmn", "origin_choice": 2, "cell": {"a": 6.354, "b": 9.63, "c": 7.22}, "sites": [["Bi", "2a", 0.25, 0.25, 0.2416], ["Cu", "2a", 0.25, 0.25, 0.7922], ["Cu", "4c", 0, 0, 0], ["Se", "4e", 0.25, 0.557, 0.6096], ["Cl", "2b", 0.25, 0.75, 0.1488], ["O", "4e", 0.25, 0.1113, 0.9941], ["O", "4e", 0.25, 0.1173, 0.5872], ["O", "8g", 0.0409, 0.5836, 0.7552]]}}, "values": {"volume_Å3_per_atom": 14.81, "density_g_per_cm3": 5.39, "formation_energy_eV_per_atom": -0.934, "cohesive_energy_eV_per_atom": 3.8, "band_gap_eV": 1.07, "least_direct_gap_eV": 1.21, "formation_energy_with_spin_orbit_eV_per_atom": -0.9, "band_gap_with_spin_orbit_eV": 1.05, "magnetic_order": "ferromagnetic", "net_spin_moment_μB_per_formula_unit": 3.0, "largest_atomic_spin_moment_μB": 0.68}, "measured": ["Measured at an unlisted temperature: a = 6.354 Å, b = 9.630 Å and c = 7.220 Å (Pring et al., American Mineralogist 75, 1421, 1990; COD 9001309). The relaxed volume is 0.6% larger. In the measured cell, the relaxed fractional coordinates put every atom within 0.04 Å of its measured place."], "notes_on_the_results": {"notes": ["Relaxed BiCu₃O₂(SeO₃)₂Cl: space group Pmmn, 30 atoms in the primitive cell, 14.81 Å³ per atom, 5.39 g/cm³", "Neighbours: Bi has 8 O (2 at 2.26, 4 at 2.45 and 2 at 2.82 Å). Cu1 and Cu2 have 4 O at 1.93 to 1.97 Å and 2 Cl at 3.07 to 3.19 Å. Se has 3 O (1 at 1.69 and 2 at 1.72 Å) [SeO₃ trigonal pyramid]. Cl has 6 Cu (4 at 3.07 and 2 at 3.19 Å). O1 has 3 Cu (2 at 1.93 and 1 at 1.94 Å) and 1 Bi at 2.26 Å. O2 has 1 Se at 1.69 Å, 1 Cu at 1.96 Å (Se–O–Cu 126°) and 1 Bi at 2.82 Å. O3 has 1 Se at 1.72 Å, 1 Cu at 1.97 Å (Se–O–Cu 126°) and 1 Bi at 2.45 Å. The shortest Cu–Cu distance is 3.16 Å, Cu–Se 3.24 Å and Bi–Cu 3.27 Å.", "The strongest bonds, judged by their lengths, form layers, and the shortest contact between those is Bi–O at 2.82 Å.", "Formation energy: −0.934 eV per atom, from rhombohedral Bi (space group R-3m), fcc Cu (space group Fm-3m), trigonal Se (space group P3_121), Cl₂ molecules and O₂ molecules.", "Magnetism: undecided, since the lowest states are too close to rank with confidence. One has opposed spins and no net moment, and the results here are for another, which is ferromagnetic, with a net moment of 3.00 μB per formula unit (μ₀M = 0.157 T). The moments within atomic spheres, whose radii are about 0.4 of each atom's shortest bond and so grow with it, are Cu1 0.67, Cu2 0.68, O1 0.24, O2 0.06, O3 0.06 μB.", "This is the lowest state found from 19 collinear starts. On the structure relaxed from parallel spins, rougher runs with fewer k-points give the states these energies in meV per Cu, by the share of pairs that are opposed: none of Cu2–Cu2 at 3.16 Å, none of Cu1–Cu2 at 3.25 Å, all at 6.46 Å and none of Cu1–Cu1 at 6.51 Å, −0.1; parallel, 0; none of Cu2–Cu2 at 3.16 Å, half of Cu1–Cu2 at 3.25 Å, half at 6.46 Å and none of Cu1–Cu1 at 6.51 Å, +3.0; all of Cu2–Cu2 at 3.16 Å, half of Cu1–Cu2 at 3.25 Å, half at 6.46 Å and all of Cu1–Cu1 at 6.51 Å, +12.0. With the full k-points, and relaxed only where that promised a gain, the best other state lies within 0.1 meV per Cu of it. The gap depends on the order: in r²SCAN and on the same k-points, the other state, with opposed spins and no net moment, has a gap that is 0.05 eV wider. The list leaves out further states, from +3.1 up.", "Band gap (r²SCAN): 1.07 eV, from the top of the valence bands at Γ in the majority spin to the bottom of the conduction bands at the zone-boundary point k = (0, 0, 0.5) in the other. The least direct gap within one spin is 1.21 eV, at Γ. Here k is in the reciprocal axes of the conventional cell.", "Band gap in r²SCAN, with spin–orbit coupling: 1.05 eV, against 1.07 eV without it.", "Spin moments in μB with the coupling (and without it, on the same k-mesh), started from the ground state's own along c: Cu 0.67 (0.68), O 0.06 to 0.24 (0.06 to 0.24), net 2.99 (3.00) per formula unit. Orbital moments aren't counted.", "In r²SCAN the coupling raises the formation energy by 0.034 eV per atom, to −0.900."]}, "run_times": {"this_calculation": ["The learned potential PET-MAD, first guess at the structure, which DFT may not use (30 atoms): 13 s on 4 vCPUs (AMD EPYC).", "r²SCAN single point, 13 runs (30 atoms): from 21 s (18 k-points, light settings) to 66 s (18 k-points, spin-polarised, light settings) on 4 vCPUs, summing to 8.6 min.", "r²SCAN single point, 9 runs (spin-polarised, light settings): from 10 s (30 atoms, 18 k-points) to 35 s (60 atoms, 8 k-points) on 16 vCPUs, summing to 2.9 min.", "r²SCAN relaxation, 5 runs (spin-polarised): from 26 s (30 atoms, 96 k-points, 2 steps) to 62 s (60 atoms, 48 k-points, 2 steps) on 16 vCPUs, summing to 3.2 min.", "r²SCAN single point with band energies, 2 runs (30 atoms, 96 k-points, spin-polarised): 37 s (bands at 15 k-points) and 58 s (bands at 58 k-points) on 16 vCPUs.", "r²SCAN+SOC single point with band energies (30 atoms, 18 k-points, bands at 14 k-points): 6.3 min on 16 vCPUs (Intel Xeon).", "Together these used 4.3 vCPU-hours."]}}